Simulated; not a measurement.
{"property": "migration barrier of a dopant or an impurity", "host": "YOF", "host_structure": "rhombohedral", "guest": "Sb", "defect": "interstitial Sb", "charge": -1, "unpaired_electrons": 0, "choice_of_charge": "A rough first look in r²SCAN tried the charges +5, +3, +1 and −1. This one was taken as the lowest of those over part of the gap. It needn't be the stable one at a given Fermi level.", "definition": "The highest point of the lowest path that was found on which the guest can travel without end in at least one direction, counted from the defect's lowest form (a form is a relaxed local minimum), at a fixed charge and spin. As for diffusion in equilibrium, the path needn't pass through that form, though a guest that starts there has to get out of it first. The guest may take a host atom's site while that atom stays beside it (within 3.3 Å for the lowest form, unless the path has a lower one, and about 4.7 Å on the way, or 0.3 Å more in the larger cell). It leaves out the energy to form the defect, and any trapping at others.", "method": "Plane-wave PAW DFT in our DFT code, on the host's r²SCAN lattice, with the supercell fixed and all atoms free. Forms were relaxed from many starts and joined by climbing-image elastic bands, in r²SCAN at 420 eV, in 96 sites with one mean-value k-point. The search then went on from its low forms and hops in 288 sites with the Γ point. In all it took 237 relaxations and 189 bands in r²SCAN. r²SCAN's barrier is from single points on the deciding structures, at 520 eV with one mean-value k-point. HSE06's adds to each of those the change from r²SCAN to HSE06 in the 96-site cell, where both relaxed the forms and the bands. HSE06 had no search of its own. The barrier has no spin polarisation. Single points at 420 eV, with the searches' k-points, then tested the lowest form and the highest saddle against r²SCAN's triplet and, if that lay under 2.5 eV above, against a start with opposite spins. Warnings about magnetism can come from those. A charged cell has a uniform background, and no correction, which would nearly cancel in a barrier. There is no zero-point, thermal, spin–orbit or added dispersion term.", "known_errors": "Against measured barriers of interstitials, r²SCAN missed 13 in covalent semiconductors, mostly silicon, by 0.11 eV on average (at worst 0.75 too low); 5 of H, Li and He in TiO₂, SnO₂ and In₂O₃ by 0.42 eV on average (at worst 1.15 too low); and 10 loosely measured ones, most in nitrides, by 0.43 eV on average (at worst 1.15 too low). HSE06 did about as well. None was of a halogen or in HfO₂, ZrO₂ or Al₂O₃, and a measured barrier can include trapping or be along a harder direction. The search can miss a lower form or path. A second one, with other random starts and twice the effort, moved 3 of 97 barriers by over 0.1 eV. VASP, on the same structures, came within 0.02 eV of 18 r²SCAN barriers of closed-shell defects in hosts with a gap, on average, and 0.11 at worst.", "doubts": ["Some of these results are doubtful; see the notes after them."], "migration_barrier_eV": {"r2SCAN": 1.77, "HSE06": 1.75}, "r2SCAN_barrier_is_for_travel": "within the (0 0 1) plane", "directions": {"about": "These are r²SCAN's as relaxed, and those by extent count from form A. Directions and planes are in the conventional cell, and stand for their equivalents, which together may span more dimensions than one path does. All but the lowest had a lighter search, and so are upper bounds.", "r2SCAN_barriers_by_extent_of_travel_eV": {"within the (0 0 1) plane": 1.77, "in all three dimensions": 1.96}}, "path": {"about": "Structures and energies here are r²SCAN's as relaxed, before the final single points, and energies count from form A. A letter stands for all of a form's copies by symmetry, and a hop may be taken either way. Up to five of the lowest forms are listed, with those on the path. Other atoms than those named may lie well off their sites.", "forms": {"A": {"r2SCAN_energy_eV": 0.0, "is": "Sb between the sites, with a displaced F atom 3.2 Å from it. Nearest to the guest are 1 O at 2.16 Å and 1 O at 2.57 Å."}, "B": {"r2SCAN_energy_eV": 0.24, "is": "Sb between the sites, with a displaced F atom 3.2 Å from it. Nearest to the guest are 1 O at 2.20 Å and 1 O at 2.54 Å."}, "C": {"r2SCAN_energy_eV": 0.39, "is": "Sb between the sites, with a displaced F atom 3.1 Å from it. Nearest to the guest are 1 O at 2.12 Å and 1 F at 2.46 Å."}, "D": {"r2SCAN_energy_eV": 0.41, "is": "Sb between the sites, with a displaced F atom 3.1 Å from it. Nearest to the guest are 1 O at 2.12 Å and 1 F at 2.57 Å."}, "E": {"r2SCAN_energy_eV": 0.46, "is": "Sb between the sites, with a displaced F atom 3.2 Å from it. Nearest to the guest are 2 O at 2.24 to 2.44 Å."}, "F": {"r2SCAN_energy_eV": 0.47, "is": "Sb between the sites, with a displaced F atom 3.1 Å from it. Nearest to the guest are 1 O at 2.13 Å and 1 F at 2.40 Å."}, "G": {"r2SCAN_energy_eV": 0.82, "is": "Sb between the sites, with a displaced F atom 3.3 Å from it. Nearest to the guest are 2 O at 2.22 to 2.40 Å."}, "H": {"r2SCAN_energy_eV": 0.84, "is": "Sb between the sites, with a displaced F atom 3.1 Å from it. Nearest to the guest are 1 O at 2.18 Å and 1 O at 2.55 Å."}}, "hops": [{"hop": 1, "between": ["A", "D"], "largest_moves": "F by 2.6 Å, O by 2.0 Å, F by 1.5 Å, F by 1.5 Å, F by 1.4 Å and Sb by 0.4 Å", "r2SCAN_energies_along_it_eV": [0.0, 0.09, 0.3, 0.3, 0.33, 0.48, 0.65, 0.76, 0.54, 0.51, 0.41]}, {"hop": 2, "between": ["D", "E"], "largest_moves": "F by 2.0 Å, F by 1.8 Å, F by 1.4 Å, O by 1.1 Å and Sb by 0.7 Å", "r2SCAN_energies_along_it_eV": [0.41, 0.46, 0.6, 0.69, 0.7, 0.71, 0.75, 0.72, 0.59, 0.5, 0.46]}, {"hop": 3, "between": ["G", "E"], "largest_moves": "F by 2.2 Å", "r2SCAN_energies_along_it_eV": [0.82, 0.84, 0.89, 0.91, 0.96, 0.87, 0.76, 0.6, 0.49, 0.46]}, {"hop": 4, "between": ["G", "H"], "largest_moves": "F by 1.9 Å", "r2SCAN_energies_along_it_eV": [0.82, 0.83, 0.84, 0.86, 0.86, 0.86, 0.85, 0.84]}, {"hop": 5, "between": ["H", "F"], "largest_moves": "F by 2.2 Å, F by 1.4 Å, F by 1.1 Å and Sb by 0.9 Å", "r2SCAN_energies_along_it_eV": [0.84, 0.95, 0.99, 0.96, 0.9, 0.82, 0.67, 0.5, 0.47]}, {"hop": 6, "between": ["E", "E"], "largest_moves": "Sb by 2.8 Å, F by 1.3 Å and F by 1.3 Å", "r2SCAN_energies_along_it_eV": [0.46, 0.58, 0.94, 1.34, 1.77, 1.42, 1.06, 0.86, 0.86, 0.58, 0.46], "is_the_highest": true}], "a_sequence_of_hops_that_repeats": [1, 2, 3, 4, 5, 5, 4, 3, 6, 2, 1], "at_the_highest_saddle": "Nearest to the guest are 3 Y at 2.66 to 2.90 Å, 2 O at 2.73 to 2.76 Å, 1 F at 2.79 Å, 1 O at 3.01 Å, 2 F at 3.04 to 3.07 Å and 1 Y at 3.14 Å."}, "r2SCAN_as_relaxed_by_sites_in_the_supercell_eV": {"96": 1.86, "288": 1.77, "96, for the larger cell's form and saddle": 1.86}, "structures": {"about": "The cells are the host's r²SCAN ones. The atoms are those within 4.5 Å of the guest, in Å from it, as r²SCAN relaxed them. The saddle needn't lie beside the lowest form.", "space_group": "R-3m (166)", "conventional_cell_ang": [[3.796, 0.0, 0.0], [-1.898, 3.288, 0.0], [0.0, 0.0, 18.905]], "supercell_ang": [[15.185, 0.0, 0.0], [7.593, 13.151, 0.0], [0.0, 0.0, 18.905]], "lowest_form": ["Sb 0.00 0.00 0.00", "O -0.68 -0.34 2.02", "O 0.49 0.38 -2.49", "Y -1.52 -0.81 -2.23", "Y 0.69 -2.12 1.76", "Y -1.61 1.69 1.65", "F 2.53 -1.60 0.19", "F -1.33 2.65 -0.52", "F 2.78 1.28 -0.83", "F 1.96 -0.38 2.47", "F 0.53 2.03 2.46", "F 1.26 3.02 0.18", "Y 2.56 -0.69 -1.95", "Y 0.50 2.68 -1.93", "Y 2.54 1.65 1.53", "F -3.14 -1.73 -0.88", "Y -3.13 -1.75 1.59", "O -1.35 -3.02 2.12", "O -3.38 0.42 2.10", "F 0.61 -3.96 0.40", "O -1.28 -2.94 -2.56", "O -3.21 0.49 -2.54", "Y 0.52 0.40 4.16", "F -3.46 2.65 0.55", "O 0.57 -1.95 3.97", "O -1.50 1.57 3.92", "O 2.39 -2.87 -2.49"], "highest_saddle": ["Sb 0.00 0.00 0.00", "Y -0.86 -0.29 -2.51", "O 0.98 1.12 -2.28", "Y 1.73 -1.16 1.77", "O -0.47 -1.88 1.97", "F -0.61 2.64 -0.68", "Y -0.51 2.29 1.72", "O 1.47 1.16 2.36", "F 2.43 -1.75 -0.53", "F -2.61 -1.21 -1.06", "Y -2.51 -1.04 1.57", "O -2.43 1.12 2.18", "F 3.40 0.09 0.73", "F 1.29 -1.13 -3.13", "F 1.44 3.29 0.63", "Y 3.13 -0.12 -1.92", "O -0.71 -2.46 -2.67", "F 1.37 -3.37 0.80", "O -2.53 1.11 -2.63", "F 3.19 2.11 -0.90", "Y 1.28 3.27 -1.86", "Y 1.38 -3.22 -2.02", "F -2.43 -3.27 0.53", "F -2.54 3.33 0.62", "Y 3.29 2.21 1.65", "F -4.33 0.01 0.51", "O 1.48 -1.16 3.96", "F -0.50 -4.36 -0.85"]}, "notes_on_the_results": {"doubts": ["In r²SCAN the search met a form with two or more host atoms on other elements' sites, 1.8 eV under the path's top. It doesn't follow such forms, and a path through them could be lower."]}, "warnings_in_any_run_including_those_set_aside": {"cutoff_below_recommended": "The cutoff of 420 eV is below the recommended 500 eV.", "changed_orbitals": "An atom's p, d or f electrons moved to other orbitals or atoms between two SCF runs.", "neb_end_point": "The last end point has a residual force of 0.271 eV/Å, so the barrier from this end point is underestimated.", "barrier_in_doubt": "The path is highest at an end point, so it has no barrier, to the accuracy of force_tolerance.", "lost_moment": "An atom or the cell lost its initial magnetic moment."}, "run_times": ["a first look at one charge, with several r²SCAN relaxations side by side, in our DFT code (97 atoms): 401 s on 16 vCPUs (AMD EPYC).", "a stretch of the search, which is many r²SCAN relaxations and elastic bands, in our DFT code, 9 runs (97 to 289 atoms): 1,039 to 6,925 s each on 16 vCPUs (AMD EPYC).", "r²SCAN single point, in our DFT code, 2 runs (97 atoms): 24 to 27 s each on 16 vCPUs (AMD EPYC).", "r²SCAN single point, at the higher cutoff and on the finer mesh, in our DFT code, 5 runs (289 atoms): 105 to 129 s each on 16 vCPUs (AMD EPYC).", "relaxations in r²SCAN and then in HSE06, in our DFT code (97 atoms): 107 s on 16 vCPUs (AMD EPYC).", "elastic bands in r²SCAN and then in HSE06, with their ends' relaxations, in our DFT code, 4 runs (97 atoms): 596 to 973 s each on 16 vCPUs (AMD EPYC).", "HSE06 single point, in our DFT code (97 atoms): 68 s on 16 vCPUs (AMD EPYC).", "r²SCAN single points that test a closed shell against spin-polarised states, in our DFT code (289 atoms): 680 s on 16 vCPUs (AMD EPYC).", "r²SCAN and HSE06 single points that test a closed shell against spin-polarised states, in our DFT code, 2 runs (97 atoms): 222 to 268 s each on 16 vCPUs (AMD EPYC)."]}